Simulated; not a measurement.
{"material": "amorphous Hf₀.₈Ti₀.₂O₁.₂₂N₀.₅₂ on 4H-SiC", "family": "amorphous insulators on GaN and silicon carbide", "design": {"channel": "4H-SiC", "host": "Hf", "guest": "Ti", "share": 0.2, "nitrogen": 0.3}, "what": "one cell of amorphous Hf₀.₈Ti₀.₂O₁.₂₂N₀.₅₂", "formula": "Hf30Ti8N20O46", "method": "Quenched from the melt with the learned potential PET-MAD, which also gave the vibrations, and relaxed with its cell in r²SCAN (our DFT code). The gap with vibrations is from one snapshot, so its difference from the gap at rest is noisy. A gap is at Γ. It passes over one filled level for every 20 anions, and up to as many empty ones that are spread over fewer than ten atoms. The optical permittivity is from r²SCAN in VASP.", "check_against_measurements": {"summary": "Barriers for holes were compared with 18 photoemission values from three groups, mostly of simple oxides on GaN. A change of insulator within one group's values was 0.63 eV off, against 1.03 eV for predicting no change, but among the metal oxides alone it was hardly better than predicting no change. Barriers for electrons failed the same check (1.6 eV off, no better than no change), and oxynitrides, the interface's own dipole and the other properties are unchecked.", "properties": {"barrier for holes": {"bar": "missed, with an error in a change of 0.63 eV, where 0.5 was allowed and predicting no change gives 1.03", "least_change_taken_as_resolved": "0.65 eV"}}, "failed": {"barrier for electrons": "an error in a change of 1.63 eV, against a bar of 0.50 and 1.60 for predicting no change"}}, "known_limit": "Against 12 measured cases on GaN and SiC, ten of this method's conduction edges were within about 0.8 eV, as often high as low. MgO's was about 3 eV too low, and that of an oxide of Al and Ti 1.5 eV too high. So a change in the barrier for electrons between insulators was no better than predicting none.", "caveats": ["By our own rule, a cell is partly crystallised if its cations' strongest Bragg peak is over half a perfect crystal's. Glassy ones have 0.15 to 0.4 of it, and some lie between.", "The hybrid's gaps of these glasses can miss those of real films by about 2 eV either way. Silica's is 9.9 eV against a measured 8.9 (Afanas'ev and Stesmans, 2000), and MgO's barriers on GaN are 2.3 eV for holes and 0.1 for electrons, against a measured 1.2 and 2.8 (Supardan and colleagues, 2019)."], "quench_ps": 13.8, "partly_crystallised": false, "density_g_cm3": 8.424, "optical_permittivity_zz": 5.439, "gap_ev": {"r2scan": 2.955, "hse06": 3.85, "dielectric_dependent_pbe0": 4.04, "dielectric_dependent_pbe0_with_vibrations": 3.979}, "cations": {"Hf": {"anions_around": 6.267, "median_bond_angstrom": 2.131}, "Ti": {"anions_around": 5.375, "median_bond_angstrom": 1.975}}, "largest_force_left_ev_angstrom": 0.032, "structure_from_learned_potential": {"lattice_angstrom": [[10.973, 0.0, 0.0], [0.0, 10.973, 0.0], [0.0, 0.0, 10.973]], "sites_fractional": [["Hf", 0.5011, 0.5844, 0.6916], ["Hf", 0.1276, 0.46, 0.0571], ["O", 0.1477, 0.0326, 0.0479], ["O", 0.2886, 0.7044, 0.375], ["O", 0.1851, 0.037, 0.3175], ["O", 0.2064, 0.8517, 0.8972], ["N", 0.7673, 0.3593, 0.5102], ["Hf", 0.0288, 0.8372, 0.2017], ["O", 0.5291, 0.4884, 0.5275], ["Ti", 0.4724, 0.85, 0.5806], ["Hf", 0.7386, 0.3146, 0.7058], ["O", 0.0906, 0.4926, 0.2352], ["Ti", 0.2782, 0.8699, 0.329], ["Ti", 0.1406, 0.6803, 0.4718], ["Hf", 0.6978, 0.2274, 0.186], ["Hf", 0.0407, 0.1463, 0.2599], ["O", 0.6766, 0.8809, 0.2632], ["O", 0.926, 0.3813, 0.6672], ["O", 0.2206, 0.2756, 0.3115], ["N", 0.3309, 0.2222, 0.6214], ["O", 0.0786, 0.3416, 0.9109], ["Hf", 0.3896, 0.6042, 0.01], ["Hf", 0.5395, 0.0035, 0.3504], ["N", 0.368, 0.1988, 0.8596], ["Hf", 0.0303, 0.9339, 0.5311], ["O", 0.122, 0.5197, 0.7386], ["N", 0.5484, 0.2906, 0.0962], ["Hf", 0.3214, 0.9298, 0.0673], ["Ti", 0.8373, 0.0185, 0.0803], ["O", 0.8786, 0.1724, 0.1568], ["O", 0.5149, 0.5024, 0.9415], ["N", 0.9408, 0.9324, 0.724], ["O", 0.6744, 0.9193, 0.8538], ["O", 0.7719, 0.5967, 0.8828], ["Hf", 0.3944, 0.2873, 0.2013], ["O", 0.5809, 0.69, 0.3613], ["Hf", 0.5922, 0.3233, 0.4546], ["Hf", 0.4365, 0.582, 0.3914], ["O", 0.3733, 0.9491, 0.4555], ["O", 0.4262, 0.1631, 0.359], ["N", 0.4228, 0.9064, 0.2298], ["N", 0.7902, 0.385, 0.1355], ["Hf", 0.1849, 0.6931, 0.8012], ["Hf", 0.9186, 0.2825, 0.0062], ["O", 0.6335, 0.1962, 0.8287], ["N", 0.9317, 0.8715, 0.0291], ["O", 0.6074, 0.4349, 0.7418], ["Hf", 0.7702, 0.7547, 0.3655], ["O", 0.182, 0.0308, 0.5855], ["O", 0.5775, 0.7531, 0.6968], ["N", 0.4554, 0.7753, 0.018], ["O", 0.9712, 0.0873, 0.4424], ["O", 0.4715, 0.4029, 0.3261], ["Hf", 0.5314, 0.1445, 0.9764], ["O", 0.25, 0.4893, 0.4809], ["Hf", 0.2139, 0.3976, 0.6386], ["Hf", 0.2146, 0.1965, 0.9748], ["O", 0.814, 0.3683, 0.8765], ["N", 0.1075, 0.7552, 0.625], ["N", 0.8492, 0.6072, 0.659], ["Hf", 0.2664, 0.1453, 0.4567], ["N", 0.954, 0.5285, 0.0309], ["N", 0.0952, 0.8217, 0.3898], ["Hf", 0.899, 0.5137, 0.2278], ["O", 0.6546, 0.17, 0.3523], ["O", 0.3517, 0.1304, 0.1], ["O", 0.4099, 0.6853, 0.5584], ["O", 0.428, 0.6077, 0.1935], ["O", 0.4417, 0.9897, 0.9414], ["Hf", 0.9366, 0.5126, 0.8118], ["Ti", 0.9368, 0.7549, 0.6909], ["Hf", 0.7948, 0.0338, 0.7875], ["Ti", 0.1253, 0.3965, 0.3857], ["O", 0.3676, 0.4499, 0.7223], ["N", 0.408, 0.9412, 0.7073], ["O", 0.2946, 0.3733, 0.0695], ["O", 0.9418, 0.9888, 0.2344], ["N", 0.1138, 0.2879, 0.5231], ["N", 0.9925, 0.7052, 0.8438], ["O", 0.1542, 0.095, 0.8252], ["O", 0.0807, 0.2629, 0.114], ["N", 0.6745, 0.0706, 0.0831], ["Hf", 0.5071, 0.8453, 0.8467], ["Hf", 0.5557, 0.7522, 0.178], ["Hf", 0.9282, 0.2456, 0.5211], ["Ti", 0.2952, 0.0792, 0.7251], ["N", 0.9042, 0.7056, 0.2234], ["O", 0.8713, 0.8225, 0.5007], ["O", 0.2085, 0.599, 0.9724], ["O", 0.5805, 0.2332, 0.6062], ["N", 0.8969, 0.1006, 0.9304], ["O", 0.9672, 0.3146, 0.3415], ["Hf", 0.4656, 0.2947, 0.7383], ["Hf", 0.6842, 0.4856, 0.002], ["N", 0.6947, 0.6436, 0.1043], ["O", 0.6013, 0.9223, 0.4983], ["Hf", 0.0474, 0.9482, 0.896], ["O", 0.7934, 0.5676, 0.3822], ["Hf", 0.8608, 0.6962, 0.0149], ["Ti", 0.8664, 0.5106, 0.5289], ["O", 0.3767, 0.6753, 0.8118], ["O", 0.8244, 0.155, 0.652], ["O", 0.2074, 0.8182, 0.1663], ["O", 0.0242, 0.544, 0.4593]]}, "structure_after_r2scan": {"lattice_angstrom": [[10.843, 0.112, -0.149], [0.112, 10.894, -0.286], [-0.149, -0.286, 11.281]], "sites_fractional": [["Hf", 0.5083, 0.5953, 0.6806], ["Hf", 0.1279, 0.4616, 0.0554], ["O", 0.1251, 0.0265, 0.0434], ["O", 0.2915, 0.6996, 0.3751], ["O", 0.1984, 0.0312, 0.3276], ["O", 0.2103, 0.8395, 0.9081], ["N", 0.7516, 0.3559, 0.5115], ["Hf", 0.0246, 0.8273, 0.2165], ["O", 0.5319, 0.4927, 0.5247], ["Ti", 0.4894, 0.861, 0.5859], ["Hf", 0.7355, 0.3237, 0.6967], ["O", 0.077, 0.4888, 0.2334], ["Ti", 0.2848, 0.8676, 0.3358], ["Ti", 0.1463, 0.6778, 0.4748], ["Hf", 0.7032, 0.2212, 0.1874], ["Hf", 0.1019, 0.127, 0.2016], ["O", 0.6737, 0.8831, 0.2729], ["O", 0.9265, 0.3821, 0.6536], ["O", 0.2074, 0.2705, 0.3081], ["N", 0.3229, 0.2317, 0.6349], ["O", 0.0899, 0.3378, 0.904], ["Hf", 0.3937, 0.5767, 0.0284], ["Hf", 0.5439, 0.0039, 0.3603], ["N", 0.3683, 0.2012, 0.8682], ["Hf", 0.028, 0.9355, 0.5368], ["O", 0.1226, 0.5134, 0.7411], ["N", 0.5346, 0.2437, 0.1108], ["Hf", 0.3171, 0.9088, 0.0725], ["Ti", 0.8614, 0.0244, 0.0777], ["O", 0.9028, 0.1822, 0.1523], ["O", 0.5004, 0.4563, 0.9452], ["N", 0.9336, 0.9259, 0.7235], ["O", 0.6455, 0.9665, 0.855], ["O", 0.7776, 0.6042, 0.8737], ["Hf", 0.3854, 0.2843, 0.2073], ["O", 0.5879, 0.6934, 0.3575], ["Hf", 0.5723, 0.3132, 0.4584], ["Hf", 0.4462, 0.5866, 0.3875], ["O", 0.3866, 0.9409, 0.4596], ["O", 0.4274, 0.1737, 0.3847], ["N", 0.4219, 0.9084, 0.2342], ["N", 0.7781, 0.3786, 0.1067], ["Hf", 0.1955, 0.6829, 0.8018], ["Hf", 0.9189, 0.283, 0.9985], ["O", 0.6339, 0.2232, 0.8375], ["N", 0.9319, 0.8634, 0.0334], ["O", 0.6145, 0.459, 0.7581], ["Hf", 0.7699, 0.7549, 0.372], ["O", 0.1844, 0.0339, 0.5819], ["O", 0.5867, 0.7661, 0.7094], ["N", 0.4437, 0.7659, 0.02], ["O", 0.9484, 0.0711, 0.4581], ["O", 0.4746, 0.404, 0.3247], ["Hf", 0.5535, 0.1235, 0.9635], ["O", 0.2467, 0.4895, 0.4773], ["Hf", 0.2153, 0.4005, 0.6281], ["Hf", 0.2075, 0.1867, 0.956], ["O", 0.8282, 0.3727, 0.8618], ["N", 0.1198, 0.7482, 0.6277], ["N", 0.8483, 0.6036, 0.653], ["Hf", 0.2551, 0.1545, 0.4638], ["N", 0.9538, 0.5305, 0.0303], ["N", 0.097, 0.8223, 0.3954], ["Hf", 0.8854, 0.5081, 0.2226], ["O", 0.6568, 0.1664, 0.3493], ["O", 0.2914, 0.1389, 0.1226], ["O", 0.4302, 0.7017, 0.5496], ["O", 0.4381, 0.612, 0.1998], ["O", 0.4274, 0.9926, 0.9617], ["Hf", 0.9398, 0.5154, 0.8001], ["Ti", 0.9431, 0.7501, 0.6808], ["Hf", 0.7945, 0.0418, 0.7813], ["Ti", 0.1072, 0.4011, 0.3818], ["O", 0.3708, 0.4663, 0.7113], ["N", 0.409, 0.9484, 0.7125], ["O", 0.3092, 0.4159, 0.1062], ["O", 0.9681, 0.9964, 0.2301], ["N", 0.109, 0.2862, 0.5109], ["N", 0.9999, 0.7123, 0.836], ["O", 0.159, 0.0683, 0.8229], ["O", 0.0896, 0.2776, 0.097], ["N", 0.6965, 0.0616, 0.0847], ["Hf", 0.4924, 0.8481, 0.8515], ["Hf", 0.5566, 0.7543, 0.1766], ["Hf", 0.9205, 0.2418, 0.5096], ["Ti", 0.294, 0.082, 0.7215], ["N", 0.887, 0.7042, 0.2272], ["O", 0.8776, 0.8101, 0.5089], ["O", 0.2201, 0.5866, 0.9631], ["O", 0.5673, 0.2539, 0.6211], ["N", 0.9029, 0.0975, 0.9238], ["O", 0.9373, 0.3532, 0.3578], ["Hf", 0.4631, 0.3132, 0.7642], ["Hf", 0.6842, 0.4795, 0.9679], ["N", 0.6804, 0.6373, 0.0817], ["O", 0.6166, 0.9301, 0.5068], ["Hf", 0.039, 0.9204, 0.8935], ["O", 0.79, 0.5652, 0.3783], ["Hf", 0.8518, 0.6929, 0.0179], ["Ti", 0.8608, 0.5042, 0.5201], ["O", 0.3868, 0.6868, 0.7974], ["O", 0.823, 0.1609, 0.6574], ["O", 0.2015, 0.8126, 0.1728], ["O", 0.0251, 0.5518, 0.465]]}, "run_times": ["r²SCAN and HSE06 on the channel's crystal in our DFT code (8 atoms): 8 s on 16 vCPUs (Intel Xeon).", "melt, quench and vibrations of the glass with PET-MAD, 6 runs (104 atoms): 1,511 to 1,883 s each on 4 vCPUs (AMD EPYC).", "r²SCAN relaxation of the glass in our DFT code, 6 runs (104 atoms): 272 to 624 s each on 16 vCPUs (AMD EPYC, Intel Xeon).", "levels of the glass in our DFT code, once with HSE06 and twice with dielectric-dependent PBE0, 6 runs (104 atoms): 432 to 703 s each on 16 vCPUs (AMD EPYC, Intel Xeon).", "melt and quench of the insulator on the channel with PET-MAD, 10 runs (277 atoms): 632 to 1,526 s each on 16 vCPUs (AMD EPYC, Intel Xeon).", "r²SCAN relaxation of the stack in our DFT code, 10 runs (373 atoms): 254 to 580 s each on 16 vCPUs (AMD EPYC, Intel Xeon)."]}